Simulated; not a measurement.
{"material": "amorphous Hf₀.₇Ta₀.₃O₂.₁₅ on monolayer MoS₂", "family": "amorphous insulators on monolayer channels", "design": {"channel": "MoS2", "host": "Hf", "guest": "Ta", "share": 0.3, "nitrogen": 0}, "what": "one periodic stack of amorphous Hf₀.₇Ta₀.₃O₂.₁₅ and monolayer MoS₂, with two interfaces", "formula": "Hf24Mo12Ta10H8O77S24", "method": "A stack is periodic, with one perfect trigonal prismatic sheet of 12 formula units between the two faces of a film of the insulator. The film was melted and quenched alone by the learned potential PET-MAD, with every mass set to 25 u, and four hydrogens on each face, which extra anions balance (two H₂O in an oxide). Restraints kept it within 21 Å, the anions apart, and each hydrogen on an anion near its face. That potential, with D3's dispersion, laid the sheet on the film and set the stack's height. Then r²SCAN+rVV10 relaxed its atoms for up to about eight steps at Γ, and r²SCAN at one other k-point lined up the sheet and the film's middle by the potentials at their atoms. The insulator's edges are medians over 6 cells of the glass alone, which PET-MAD quenched and r²SCAN relaxed. They are from PBE0 with 1/ε∞ of exact exchange, in one snapshot of PET-MAD's zero-point and 300 K vibrations. The sheet is cut from the 2H crystal, as r²SCAN+rVV10 relaxes that. Its edges are the free sheet's in HSE06, each moved as spin–orbit coupling moves r²SCAN's. The code is our DFT code, but for the crystal, the spin–orbit shifts and the glass's ε∞, which are VASP's.", "check_against_measurements": {"summary": "This method failed its check, against 20 barriers for holes by photoemission on MoS₂ and WS₂ of one or more layers. A change of insulator was 1.31 eV off (root mean square), where 0.5 was allowed and predicting no change gives 1.28. The values were 1.0 eV off, and the worst, one each of TiO₂ and ZnO, 2.5 eV. Three changes of channel on silica were 0.95 eV off, against 0.57. Six conduction edges by internal photoemission were from 0.4 eV too low to 1.4 eV too high. These figures are from before hydrogen was tethered to the anions in the melt. The channel's gap, which the barrier for electrons subtracts, is unchecked, as are the density, the permittivity and the bonds.", "properties": {}}, "caveats": ["The barriers rest on the dipoles of the film's faces, which the potential and the assumed amount of hydrogen set, and the standard errors leave that out. The potential feels no long-range field, and nothing keeps a film unpolarised. So a stack's barriers are for the film's middle, between faces whose own can differ by 2 eV. An insulator that is grown on a sheet may meet it quite differently, and its screening of the sheet's gap isn't included.", "A stack has a gap if r²SCAN gives it over 0.3 eV at its one k-point. The others are averaged in, and the mean is unsound if they are the majority.", "By our own rule, a cell is partly crystallised if its cations' strongest Bragg peak is over half a perfect crystal's. Glassy ones have 0.15 to 0.4 of it, and some lie between.", "The hybrid's gaps of these glasses can miss those of real films by about 2 eV either way. Silica's is 9.9 eV against a measured 8.9 (Afanas'ev and Stesmans, 2000).", "The quick quench leaves defects in some films, such as molecules of water, or silicon with under four anions."], "against_photoemission": "This very pair wasn't compared. In the check's HfO₂ on multilayer MoS₂, the barrier for holes is 0.19 eV above the median of 2 series of measurements (whose values span 0.2 eV). This design may miss by another amount.", "this_stack": {"electron_barrier_ev": 2.488, "hole_barrier_ev": 1.19, "r2scan_gap_at_one_k_point_ev": 2.128}, "mean_of_all_stacks": {"electron_barrier_ev": 1.835, "hole_barrier_ev": 1.841, "percent_with_a_gap": 100.0}, "partly_crystallised": false, "strongest_bragg_peak_of_the_cations": 0.231, "closest_pair_across_without_hydrogen": {"atoms": "S–O", "angstrom": 3.0}, "hydrogens_on_no_anion": 0, "oxygens_with_two_or_more_hydrogens": 1, "quench_ps": 13.8, "structure_from_learned_potential": {"lattice_angstrom": [[11.0, 0.0, 0.0], [-5.5, 9.526, 0.0], [0.0, 0.0, 27.229]], "sites_fractional": [["Mo", 0.1593, 0.6763, 0.0559], ["S", 0.8257, 0.3442, 0.9985], ["S", 0.8278, 0.3451, 0.1127], ["Mo", 0.3267, 0.0106, 0.056], ["S", 0.9937, 0.6773, 0.9987], ["S", 0.9933, 0.6774, 0.1129], ["Mo", 0.1596, 0.1768, 0.0553], ["S", 0.8274, 0.8436, 0.9987], ["S", 0.8276, 0.8445, 0.1128], ["Mo", 0.3258, 0.5107, 0.0554], ["S", 0.9933, 0.1773, 0.998], ["S", 0.9934, 0.179, 0.1119], ["Mo", 0.4924, 0.843, 0.0561], ["S", 0.1602, 0.5113, 0.9983], ["S", 0.1591, 0.5098, 0.1126], ["Mo", 0.4944, 0.3449, 0.056], ["S", 0.1605, 0.0098, 0.9985], ["S", 0.1598, 0.0109, 0.1128], ["Mo", 0.6606, 0.677, 0.0558], ["S", 0.3274, 0.3442, 0.9986], ["S", 0.3261, 0.3444, 0.1119], ["Mo", 0.8276, 0.0106, 0.0555], ["S", 0.4936, 0.6773, 0.999], ["S", 0.493, 0.6765, 0.1127], ["Mo", 0.6599, 0.1785, 0.0561], ["S", 0.3257, 0.8428, 0.9991], ["S", 0.326, 0.8434, 0.1132], ["Mo", 0.8268, 0.5111, 0.0557], ["S", 0.4932, 0.1784, 0.9992], ["S", 0.4931, 0.1779, 0.1133], ["Mo", 0.9937, 0.8435, 0.0557], ["S", 0.6605, 0.5109, 0.9987], ["S", 0.6608, 0.5115, 0.1129], ["Mo", 0.9934, 0.3446, 0.055], ["S", 0.6599, 0.011, 0.9994], ["S", 0.6606, 0.0109, 0.1127], ["O", 0.0252, 0.6115, 0.7717], ["O", 0.3659, 0.7298, 0.6232], ["O", 0.7474, 0.3098, 0.5611], ["O", 0.9035, 0.1551, 0.6383], ["Hf", 0.3155, 0.96, 0.5781], ["Hf", 0.9632, 0.0943, 0.4818], ["O", 0.7528, 0.3691, 0.7613], ["Ta", 0.1378, 0.6029, 0.8196], ["O", 0.9791, 0.9266, 0.4698], ["O", 0.5874, 0.7577, 0.4936], ["O", 0.1276, 0.1029, 0.6631], ["O", 0.4841, 0.5016, 0.4204], ["O", 0.0357, 0.1117, 0.2155], ["O", 0.5214, 0.96, 0.2816], ["Hf", 0.5687, 0.7243, 0.4174], ["O", 0.0124, 0.7014, 0.6715], ["O", 0.1703, 0.8443, 0.4148], ["O", 0.1398, 0.2513, 0.7366], ["O", 0.7477, 0.1893, 0.3335], ["O", 0.2906, 0.2498, 0.3911], ["O", 0.5234, 0.0269, 0.5985], ["Ta", 0.4837, 0.3129, 0.4273], ["O", 0.8045, 0.0478, 0.5283], ["O", 0.5452, 0.2454, 0.2539], ["Ta", 0.8226, 0.0786, 0.353], ["O", 0.0297, 0.4692, 0.8682], ["Hf", 0.3522, 0.0163, 0.728], ["O", 0.3793, 0.1058, 0.4345], ["Ta", 0.9322, 0.7819, 0.4109], ["O", 0.1746, 0.4663, 0.4077], ["Hf", 0.8602, 0.4774, 0.5078], ["O", 0.6477, 0.3434, 0.4624], ["O", 0.1415, 0.2782, 0.482], ["O", 0.5511, 0.2988, 0.3641], ["O", 0.89, 0.8913, 0.6622], ["O", 0.6042, 0.8107, 0.6949], ["Hf", 0.2897, 0.2913, 0.6895], ["O", 0.0283, 0.9505, 0.3744], ["O", 0.8927, 0.6674, 0.4719], ["Hf", 0.2378, 0.0408, 0.3753], ["O", 0.2168, 0.3615, 0.3063], ["Hf", 0.56, 0.2619, 0.5322], ["O", 0.2264, 0.6776, 0.4634], ["O", 0.8688, 0.9282, 0.755], ["O", 0.444, 0.6478, 0.3559], ["O", 0.8541, 0.3994, 0.6628], ["O", 0.83, 0.8013, 0.5605], ["Hf", 0.9702, 0.0986, 0.7088], ["O", 0.7616, 0.6159, 0.7089], ["O", 0.3075, 0.2706, 0.2264], ["O", 0.5724, 0.0801, 0.7074], ["O", 0.5181, 0.6024, 0.5978], ["O", 0.9629, 0.1115, 0.308], ["O", 0.1042, 0.8969, 0.5945], ["Hf", 0.5105, 0.9029, 0.6571], ["O", 0.3736, 0.1628, 0.5707], ["Hf", 0.429, 0.8305, 0.3433], ["O", 0.9849, 0.6293, 0.552], ["O", 0.8625, 0.1842, 0.7396], ["O", 0.2504, 0.5521, 0.7869], ["O", 0.7504, 0.7456, 0.4029], ["Ta", 0.7323, 0.7639, 0.725], ["O", 0.1223, 0.4545, 0.6248], ["Hf", 0.5595, 0.1678, 0.3147], ["Ta", 0.3202, 0.5403, 0.6174], ["O", 0.535, 0.0765, 0.5024], ["Hf", 0.2573, 0.2714, 0.5459], ["O", 0.4711, 0.8554, 0.4176], ["O", 0.9726, 0.4699, 0.4502], ["Ta", 0.7041, 0.1838, 0.7578], ["O", 0.2242, 0.09, 0.3037], ["O", 0.4753, 0.0204, 0.9034], ["Hf", 0.1471, 0.471, 0.4868], ["O", 0.4002, 0.2124, 0.7152], ["Hf", 0.3437, 0.9013, 0.4646], ["O", 0.9413, 0.6422, 0.3752], ["Hf", 0.4225, 0.6806, 0.7454], ["Hf", 0.1071, 0.6266, 0.3998], ["Hf", 0.8838, 0.5344, 0.7141], ["O", 0.3016, 0.3413, 0.6159], ["Ta", 0.4608, 0.9374, 0.8407], ["Hf", 0.5862, 0.9453, 0.5403], ["Hf", 0.8738, 0.9875, 0.5963], ["O", 0.3923, 0.0013, 0.347], ["O", 0.494, 0.8166, 0.8018], ["O", 0.6616, 0.9025, 0.6031], ["O", 0.554, 0.8307, 0.8901], ["O", 0.294, 0.9512, 0.6541], ["O", 0.8848, 0.1175, 0.4176], ["O", 0.3867, 0.0179, 0.7996], ["O", 0.4137, 0.3155, 0.4973], ["O", 0.2304, 0.6953, 0.341], ["O", 0.3576, 0.5161, 0.6883], ["O", 0.5891, 0.6576, 0.7681], ["O", 0.6712, 0.4882, 0.5376], ["O", 0.3738, 0.8205, 0.7166], ["O", 0.9917, 0.3924, 0.5355], ["O", 0.2823, 0.4785, 0.5433], ["O", 0.0558, 0.1004, 0.5534], ["Hf", 0.92, 0.336, 0.6079], ["Ta", 0.0836, 0.891, 0.6655], ["Ta", 0.1546, 0.1904, 0.2728], ["O", 0.6509, 0.0972, 0.8189], ["O", 0.3764, 0.8348, 0.533], ["Hf", 0.638, 0.6464, 0.5432], ["O", 0.1457, 0.9328, 0.7315], ["O", 0.6655, 0.8998, 0.3554], ["O", 0.2117, 0.9259, 0.5114], ["O", 0.2586, 0.77, 0.8505], ["Hf", 0.0056, 0.8077, 0.5285], ["Hf", 0.3069, 0.4384, 0.3705], ["H", 0.4728, 0.2598, 0.2392], ["H", 0.303, 0.2935, 0.1925], ["H", 0.9358, 0.0677, 0.219], ["H", 0.5816, 0.9534, 0.2575], ["H", 0.5279, 0.7887, 0.9225], ["H", 0.9493, 0.3763, 0.8675], ["H", 0.5412, 0.034, 0.929], ["H", 0.5615, 0.766, 0.8681]]}, "structure_after_r2scan": {"lattice_angstrom": [[11.0, 0.0, 0.0], [-5.5, 9.526, 0.0], [0.0, 0.0, 27.229]], "sites_fractional": [["Mo", 0.1547, 0.738, 0.0627], ["S", 0.8212, 0.405, 0.0052], ["S", 0.8219, 0.4051, 0.12], ["Mo", 0.3216, 0.0715, 0.0623], ["S", 0.9883, 0.738, 0.0053], ["S", 0.9882, 0.7382, 0.12], ["Mo", 0.1543, 0.2373, 0.0624], ["S", 0.8214, 0.9047, 0.0053], ["S", 0.8218, 0.9048, 0.1201], ["Mo", 0.3207, 0.5712, 0.0624], ["S", 0.9879, 0.2378, 0.005], ["S", 0.9885, 0.2388, 0.1197], ["Mo", 0.4874, 0.905, 0.0629], ["S", 0.1547, 0.5718, 0.005], ["S", 0.1544, 0.5711, 0.1199], ["Mo", 0.4884, 0.4048, 0.0625], ["S", 0.1547, 0.071, 0.0049], ["S", 0.1557, 0.0712, 0.1195], ["Mo", 0.6551, 0.7381, 0.0627], ["S", 0.3212, 0.4045, 0.0051], ["S", 0.321, 0.4046, 0.1194], ["Mo", 0.8219, 0.0716, 0.0627], ["S", 0.4881, 0.7385, 0.0057], ["S", 0.4876, 0.7378, 0.1199], ["Mo", 0.6547, 0.2389, 0.0628], ["S", 0.3205, 0.904, 0.0053], ["S", 0.321, 0.9051, 0.1202], ["Mo", 0.8215, 0.5716, 0.0626], ["S", 0.4885, 0.2386, 0.0051], ["S", 0.4878, 0.2381, 0.12], ["Mo", 0.9884, 0.9048, 0.0626], ["S", 0.655, 0.5717, 0.0052], ["S", 0.6548, 0.5712, 0.12], ["Mo", 0.9881, 0.4048, 0.0623], ["S", 0.6551, 0.0724, 0.0061], ["S", 0.6548, 0.0718, 0.1202], ["O", 0.0171, 0.5961, 0.7696], ["O", 0.3657, 0.7134, 0.621], ["O", 0.7455, 0.2857, 0.5587], ["O", 0.9038, 0.1348, 0.635], ["Hf", 0.3141, 0.9343, 0.5758], ["Hf", 0.9658, 0.071, 0.4803], ["O", 0.7515, 0.3415, 0.7595], ["Ta", 0.1503, 0.6245, 0.8155], ["O", 0.9793, 0.9024, 0.4687], ["O", 0.5883, 0.7333, 0.491], ["O", 0.1227, 0.0792, 0.6623], ["O", 0.4844, 0.4777, 0.4177], ["O", 0.0292, 0.1009, 0.2133], ["O", 0.5242, 0.9352, 0.2798], ["Hf", 0.5696, 0.7008, 0.4151], ["O", 0.0085, 0.6843, 0.6731], ["O", 0.1697, 0.8221, 0.412], ["O", 0.1268, 0.2343, 0.7329], ["O", 0.7469, 0.1637, 0.333], ["O", 0.289, 0.2276, 0.3887], ["O", 0.5236, 0.0062, 0.5946], ["Ta", 0.4821, 0.2894, 0.4249], ["O", 0.806, 0.0247, 0.5256], ["O", 0.5434, 0.2162, 0.2511], ["Ta", 0.8237, 0.055, 0.3526], ["O", 0.0665, 0.5196, 0.873], ["Hf", 0.3647, 0.0095, 0.7224], ["O", 0.3758, 0.0823, 0.4322], ["Ta", 0.935, 0.7604, 0.4091], ["O", 0.1788, 0.4456, 0.4062], ["Hf", 0.8594, 0.4524, 0.5047], ["O", 0.6459, 0.3187, 0.4598], ["O", 0.1428, 0.2559, 0.4806], ["O", 0.5462, 0.2709, 0.3614], ["O", 0.8867, 0.8681, 0.6599], ["O", 0.6062, 0.7898, 0.6919], ["Hf", 0.2811, 0.2735, 0.6872], ["O", 0.0283, 0.9317, 0.3733], ["O", 0.8997, 0.6447, 0.4695], ["Hf", 0.237, 0.0194, 0.3724], ["O", 0.2153, 0.3406, 0.3038], ["Hf", 0.5586, 0.2377, 0.5302], ["O", 0.2231, 0.6549, 0.4614], ["O", 0.8728, 0.9003, 0.7529], ["O", 0.4459, 0.6247, 0.3529], ["O", 0.8574, 0.3836, 0.6593], ["O", 0.8279, 0.7769, 0.5586], ["Hf", 0.9602, 0.0742, 0.7073], ["O", 0.7499, 0.585, 0.7054], ["O", 0.3059, 0.2473, 0.2242], ["O", 0.5757, 0.0664, 0.6988], ["O", 0.517, 0.5807, 0.5965], ["O", 0.9624, 0.0885, 0.3064], ["O", 0.103, 0.8691, 0.5937], ["Hf", 0.5177, 0.8883, 0.6547], ["O", 0.3702, 0.1375, 0.5677], ["Hf", 0.4279, 0.805, 0.341], ["O", 0.979, 0.6009, 0.5511], ["O", 0.8319, 0.1363, 0.7346], ["O", 0.2554, 0.5569, 0.7873], ["O", 0.7518, 0.7215, 0.4021], ["Ta", 0.7322, 0.7404, 0.7219], ["O", 0.1219, 0.4359, 0.6213], ["Hf", 0.5593, 0.1419, 0.3128], ["Ta", 0.3199, 0.5244, 0.6152], ["O", 0.5332, 0.0537, 0.499], ["Hf", 0.2577, 0.25, 0.5441], ["O", 0.4677, 0.8294, 0.415], ["O", 0.9724, 0.4451, 0.4471], ["Ta", 0.6853, 0.1527, 0.7596], ["O", 0.2213, 0.0667, 0.3007], ["O", 0.4847, 0.0098, 0.9017], ["Hf", 0.1476, 0.4485, 0.4845], ["O", 0.3971, 0.2009, 0.7119], ["Hf", 0.3428, 0.8781, 0.4619], ["O", 0.9419, 0.6215, 0.372], ["Hf", 0.4265, 0.6672, 0.7438], ["Hf", 0.1054, 0.6036, 0.3976], ["Hf", 0.8764, 0.5095, 0.7122], ["O", 0.2966, 0.3199, 0.6141], ["Ta", 0.4934, 0.9412, 0.8377], ["Hf", 0.588, 0.9254, 0.5375], ["Hf", 0.8744, 0.9647, 0.5944], ["O", 0.392, 0.9773, 0.3447], ["O", 0.5108, 0.8121, 0.7985], ["O", 0.6626, 0.8822, 0.6005], ["O", 0.5531, 0.8111, 0.8871], ["O", 0.2969, 0.9358, 0.6516], ["O", 0.8887, 0.0983, 0.4166], ["O", 0.4711, 0.0546, 0.7872], ["O", 0.4125, 0.2927, 0.4949], ["O", 0.2301, 0.67, 0.3393], ["O", 0.3538, 0.4997, 0.6865], ["O", 0.5896, 0.6388, 0.7663], ["O", 0.6693, 0.4652, 0.5347], ["O", 0.3793, 0.8062, 0.7144], ["O", 0.9899, 0.3677, 0.5324], ["O", 0.2838, 0.4601, 0.5413], ["O", 0.0578, 0.0763, 0.5517], ["Hf", 0.9194, 0.315, 0.6052], ["Ta", 0.0876, 0.874, 0.6654], ["Ta", 0.1515, 0.169, 0.2712], ["O", 0.6873, 0.0855, 0.8246], ["O", 0.3795, 0.8118, 0.5297], ["Hf", 0.6359, 0.6229, 0.5416], ["O", 0.1588, 0.9159, 0.7309], ["O", 0.6676, 0.8762, 0.3556], ["O", 0.2091, 0.897, 0.5097], ["O", 0.2793, 0.8073, 0.8342], ["Hf", 0.0037, 0.7814, 0.5278], ["Hf", 0.308, 0.4168, 0.368], ["H", 0.4698, 0.2288, 0.2363], ["H", 0.3134, 0.3105, 0.1983], ["H", 0.9313, 0.0626, 0.2208], ["H", 0.586, 0.9287, 0.2564], ["H", 0.5244, 0.7712, 0.9197], ["H", 0.9876, 0.4264, 0.8772], ["H", 0.5385, 0.0166, 0.9306], ["H", 0.5616, 0.745, 0.8659]]}, "definitions": "The barrier for holes is the channel's valence edge less the insulator's, and that for electrons is the insulator's conduction edge less the channel's. By our own rule, the glass's valence edge passes over one filled level for every 20 anions, which in oxides usually puts it 0.2 to 0.7 eV under the highest, and with nitrogen can put it further. Its conduction edge passes over up to as many empty levels that are spread over fewer than ten atoms.", "run_times": ["r²SCAN and HSE06 on the channel in our DFT code, 2 runs (3 to 12 atoms): 8 to 30 s each on 16 vCPUs (AMD EPYC, Intel Xeon).", "melt, quench and vibrations of the glass with PET-MAD, 6 runs (104 atoms): 1,465 to 3,469 s each on 4 vCPUs (AMD EPYC, Intel Xeon).", "r²SCAN relaxation of the glass in our DFT code, 6 runs (104 atoms): 164 to 480 s each on 16 vCPUs (AMD EPYC).", "levels of the glass in our DFT code, once with HSE06 and twice with dielectric-dependent PBE0, 6 runs (104 atoms): 425 to 805 s each on 16 vCPUs (AMD EPYC, Intel Xeon).", "melt and quench of the film with PET-MAD, 16 runs (119 atoms): 692 to 2,290 s each on 4 vCPUs (AMD EPYC, Intel Xeon).", "relaxation of the sheet on the film with PET-MAD and D3, 16 runs (155 atoms): 461 to 688 s each on 4 vCPUs (AMD EPYC).", "r²SCAN+rVV10 relaxation of the stack in our DFT code, 16 runs (155 atoms): 71 to 231 s each on 16 vCPUs (AMD EPYC, Intel Xeon)."]}